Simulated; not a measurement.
{"formula": "Ti4Co3Cu", "space_group": "Pmmm", "property": "magnetocrystalline anisotropy and orbital moments", "method": {"name": "r²SCAN with spin–orbit coupling, in the projected form, by second variation, summed by tetrahedra", "program": "dft", "known_error": "On 20 ferromagnetic metals in our tests, given their measured structures and orders, it had the measured easy direction for 16 and the anisotropy constant within a factor of two for 10, but another order can reverse its sign. r²SCAN has no unique form for spins that can tilt. On 60 random magnets with small cells, in the DFT code but with smearing, older PAW data and coarser k-meshes, the spin–orbit part in its multicollinear form, which we trust less, differed from the projected form's by a median of 21%, and had the other sign for 6. In the projected form, second variation came within 10% of self-consistent runs for 56 of the 58 of those that had both."}, "notes": ["The anisotropy is for 0 K, and includes the dipolar energy. We haven't tested the orbital moments against measurements.", "An element's sites are numbered as they come in the structure.", "The remaining notes are on the crystal's structure and ground state.", "r²SCAN puts the magnetic metals Cr, Fe and Co too low in energy beside many of their compounds, so one that has been made can seem unstable, most of all where that element is among its competing phases.", "r²SCAN can give a metal moments that are too large, or that the real one lacks, and can choose the wrong order."], "values": {"anisotropy_constant_MJ_per_m3": 0.014, "anisotropy_energy_meV_per_magnetic_atom": 0.0031, "easy_axis": "b", "hard_axis": "a", "direction_is_clear_of_the_k_point_error": true, "spin_magnetisation_T": 0.18, "orbital_moments_μB": {"spins along b": {"Ti1": -0.014, "Ti2": -0.017, "Ti3": -0.008, "Co1": 0.045, "Co2": 0.047, "Cu": 0.005}, "spins along c": {"Ti1": -0.012, "Ti2": -0.003, "Ti3": -0.015, "Co1": 0.045, "Co2": 0.047, "Cu": 0.005}}}, "structure": {"cell": {"a": 3.006, "b": 4.267, "c": 8.497}, "sites": [["Ti", "1a", 0, 0, 0], ["Ti", "1c", 0, 0, 0.5], ["Ti", "2r", 0, 0.5, 0.2459], ["Co", "1f", 0.5, 0.5, 0], ["Co", "2s", 0.5, 0, 0.2494], ["Cu", "1h", 0.5, 0.5, 0.5]], "relaxed_in": "r²SCAN", "starting_structure": "a calculated one from the Alexandria database"}, "ground_state": {"method": "r²SCAN", "program": "dft", "energy_above_hull_meV_per_atom": 32, "magnetic_order": "ferrimagnetic"}, "notes_on_the_results": {"notes": ["Spin–orbit coupling is added to the collinear state by second variation. In r²SCAN the spin moments within atomic spheres are Ti1 −0.32, Ti2 −0.53, Ti3 −0.37, Co1 1.45, Co2 1.50, Cu −0.10 μB. The magnetic atoms are taken to be those of Co1 and Co2.", "The easiest direction is b. Spins along c cost 0.0031 meV per magnetic atom more, and along a, the hardest, 0.0032. The barrier between the first two is K = 0.0137 MJ/m³, to within about 0.0026 from the k-points and how they are summed.", "In meV per magnetic atom, the energy along c less that along b is made of −0.0022 from spin–orbit coupling in second variation with smearing, −0.0003 from removing the smearing and +0.0056 from the dipolar fields between the atoms (without a sample's shape). Half the change in each element's spin–orbit energy is Ti +0.0011, Co −0.0002, Cu −0.0032. That splits what two elements cause together equally between them, and would add up to the first part if second order were exact.", "Orbital moments are means over a site's atoms, projected on orthogonalised (Löwdin) atomic orbitals, in second variation, and positive where parallel to the atom's spin.", "The anisotropy field 2|K|/M would be 0.189 T and the hardness 0.72, but no field, magnetic hardness or energy product is given as a value where μ₀M is under 0.2 T.", "The dipolar part is summed over the spin density of the run without spin–orbit coupling. It leaves out each atom's field on itself, taking an atom to be all the points that lie nearest to it. With touching spheres as the atoms, it would be +0.0058 meV per magnetic atom, in place of +0.0056.", "In its projected form, r²SCAN sees the spin density only along the direction that is being tested, so a tilt of the spins away from that direction has no exchange field.", "The finest k-mesh has 3,920 points. The directions' energies are summed on it by tetrahedra, which have no smearing but converge more slowly with the k-mesh. The density, the spin and orbital moments and the elements' shares have a Gaussian smearing of 0.1 eV. The PAW data and the cutoff, of 561 eV, are the defaults of the DFT code."]}, "run_times": {"this_property": ["r²SCAN single point (8 atoms, 490 k-points, spin-polarised): 50 s on 4 vCPUs (Intel Xeon).", "NumPy and SciPy, dipolar sum over the spin density: 6 s on 4 vCPUs (Intel Xeon).", "r²SCAN single point with force-theorem magnetic anisotropy, continued from the converged state (8 atoms, 490 k-points, 3,920-point k-mesh for the non-self-consistent bands, spin-polarised): 9.0 min on 4 vCPUs (Intel Xeon).", "Together these used 40 vCPU-minutes."]}}